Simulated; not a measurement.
{"formula": "MgAu2Ga", "space_group": "P6_3/mmc", "property": "surface energy and work function", "of": {"face": "(0 0 0 1)", "terminations": ["Mg, with Au at 1.39 Å beneath it as cut", "Au, with Ga at 0.78 Å beneath it as cut"]}, "method": {"name": "r²SCAN on a slab", "program": "dft", "known_error": "In our r²SCAN tests, work functions were 0.2 eV too low on average and up to 0.7 (37 faces of 16 crystals), and five elements' mean surface energies within 21% of measurement; compounds' are untested."}, "notes": ["The surface stress is rough: in our test on one face of a metal, it went from 0.8 to 1.9 N/m with the mesh and the thickness.", "The cut breaks 24.0 Mg–Au (2.89 to 2.95 Å), 18.0 Mg–Ga (3.34 Å) and 6.0 Au–Au (2.78 Å) bonds per nm², for the two new faces together.", "The slab's two sides differ, so its energy and stress are their means, and any pair of numbers is in the order of the terminations.", "The slab is bare and stoichiometric. A learned potential (PET-OMat) chose its cut and starting positions, from which r²SCAN relaxed it, with its middle held. A reconstruction may have been missed, and no other thickness was tried.", "The values leave out spin–orbit coupling."], "structure": {"cell": {"a": 4.387, "c": 8.682}, "sites": [["Mg", "2c", "1/3", "2/3", 0.25], ["Au", "4f", "1/3", "2/3", 0.5897], ["Ga", "2a", 0, 0, 0]], "relaxed_in": "r²SCAN", "starting_structure": "a measured one from the Crystallography Open Database", "slab": {"atoms": 16, "thickness_A": 17.4, "surface_cell": {"a": 4.39, "b": 4.39, "gamma": 120.0}}}, "values": {"mean_surface_energy_J_per_m2": 1.02, "work_function_eV": [3.27, 4.24], "mean_tensile_surface_stress_averaged_over_directions_N_per_m": 0.3, "outer_atoms_move_out_from_slab_middle_A": [{"Mg": -0.19}, {"Au": -0.29}]}, "ground_state": {"method": "r²SCAN", "program": "dft", "energy_above_hull_meV_per_atom": 0, "magnetic_order": "none"}, "notes_on_the_results": {"notes": ["Another cut of this face gives 1.11 J/m², as the mean of its two sides.", "Another cut of this face gives 1.13 J/m²."]}, "run_times": {"this_property": ["The learned potential PET-OMat, first guess at the structure, which DFT may not use (8 atoms): 7 s on 4 vCPUs (AMD EPYC).", "The learned potential PET-OMat, screening and relaxations of candidate slabs, 3 runs (at most 112 atoms): from 49 s (1 face) to 8.3 min (13 faces) on 16 vCPUs, summing to 10 min.", "r²SCAN relaxation in a fixed cell, 7 runs (cell with vacuum): from 24 s (16 atoms, 81 k-points, 6 steps) to 2.0 min (32 atoms, 45 k-points, 6 steps) on 16 vCPUs (AMD EPYC), summing to 8.5 min.", "r²SCAN single point, 8 runs: from 14 s (16 atoms, 169 k-points, cell with vacuum) to 2.0 min (32 atoms, 104 k-points, cell with vacuum) on 16 vCPUs (AMD EPYC), summing to 8.4 min.", "r²SCAN single point, 3 runs (8 atoms): from 25 s (1,352 k-points) to 2.2 min (1,495 k-points) on 4 vCPUs (AMD EPYC), summing to 4.0 min.", "Together these used 7.4 vCPU-hours.", "These runs were for 7 cuts of its faces together."]}}